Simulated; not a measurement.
{"formula": "KMgF3", "space_group": "Pm-3m", "property": "the optical frequencies, with the atoms that move in each", "method": {"name": "lattice dynamics at Γ, starting from the crystal as relaxed in vdW-DF2", "program": "VASP 6.6.1", "run_in": "vdW-DF2", "as_run": ["VASP calculated the vibrations at Γ from displacements in vdW-DF2, for the relaxed crystal."], "in_general": "The harmonic frequencies at the zone centre of the primitive cell are calculated in the ground state's own method and magnetic order, for a metal or an insulator. They leave out the longitudinal shift, anharmonicity and the rest of the zone, so they can't show that a crystal is stable. Against 15 or more crystals' measurements, r²SCAN's and HSE06's highest frequency was typically 2 or 3% off, more if soft. Our DFT code gives the force constants, or VASP the forces on displaced atoms, from which our own scripts take them. The scripts impose the crystal's symmetry and the acoustic sum rule, and find the modes."}, "notes": ["VASP calculated the vibrations at Γ from displacements in vdW-DF2, for the relaxed crystal."], "values": {"lowest_optical_vibration_at_Γ_in_cm⁻¹": 152, "highest_vibration_at_Γ_without_the_longitudinal_shift_in_cm⁻¹": 441}, "structure": {"cell": {"a": 4.059}, "sites": [["K", "1a", 0, 0, 0], ["Mg", "1b", 0.5, 0.5, 0.5], ["F", "3c", 0, 0.5, 0.5]], "relaxed_in": "vdW-DF2", "starting_structure": "a measured one from the Crystallography Open Database"}, "notes_on_the_results": {"notes": ["Optical vibrations at Γ in cm⁻¹, each with the element that has the largest share of its kinetic energy: 152 (×3, 67% K), 185 (×3, 100% F), 283 (×3, 52% F), 441 (×3, 72% F). In a polar crystal these are the transverse frequencies.", "Each element's frequency in cm⁻¹, if one of its atoms moved in every primitive cell, all in step, with the other atoms held, as a root mean square over sites and directions: K 127, Mg 304 and F 272. The root mean square of all the frequencies at Γ, with the three acoustic ones as zero, is 257 cm⁻¹."]}, "run_times": {"this_calculation": ["VASP, vdW-DF2 forces in one displaced cell for Γ phonons, 8 runs (5 atoms, 128 k-points): 26 to 71 s each on 16 vCPUs, summing to 5.0 min."]}}